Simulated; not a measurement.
{"formula": "BaZr(BO3)2", "space_group": "R-3", "property": "point defect", "of": {"defect": "N on O's site"}, "method": {"name": "DD-RSH-CAM supercell at one k-point, with the atoms held where r²SCAN left them after a search in PBEsol, and corrected for its size", "program": "VASP 6.6.1, with our DFT code for the band gap and the permittivities, and pydefect 0.10.1 for the correction", "known_error": "Four deep acceptors' levels were 0.4 to 1.2 eV deeper than measured."}, "notes": ["Charges from +1 to −1 were calculated, in a supercell of 60 atoms whose images lie 9.7 Å apart. There, at one mean-value k-point, away from Γ, VASP relaxed eleven defect structures with PBEsol, and then, with r²SCAN, the best at each charge that the defect held. A relaxation stops, often at its first step in the second functional, once it is predicted to gain under 4 meV more in the first or 8 meV in the second, and that gain is counted. One that runs out of steps may have up to 50 meV left. The size correction (after Kumagai and Oba) uses a static permittivity of 13.1 to 14.2 by axis.", "VASP then ran DD-RSH-CAM on three of the defect's structures and on the perfect cell, with the atoms held. Those are the states that were stable in r²SCAN or might become so, and the hybrid hasn't tested any other charge. The valence-band top is the perfect cell's highest level, moved by r²SCAN's step from its k-point to the true top, and the gap of 8.2 eV is DD-RSH-CAM's by our DFT code. DD-RSH-CAM's share of exact exchange falls from 100% at short range to 30% at long range, which is the inverse of the crystal's electronic permittivity, and is half way between at 0.3 Å. Where a band edge is made of d levels whose shell isn't full, DD-RSH-CAM's gap can be far too wide: by 1 to 3 eV in the monoxides from MnO to NiO (Liu et al., 2020, J. Phys.: Condens. Matter 32, 015502). In our tests it is 0.7 eV too wide in TiO₂, whose shell is empty, and in LiCoO₂, whose cobalt has no moment, it is 6.5 eV where HSE06 gives 4.2.", "Each charge's spin was chosen at a k-point that splits degenerate levels, and in PBEsol unless another came close there, so a higher one may be the true one. Only the nearest neighbours are listed, so longer bonds may be left out.", "The remaining notes are on the crystal's structure and ground state.", "The gap in r²SCAN is typically 20 to 30% too narrow, by our tests."], "caution": "Some of these results are doubtful; see the notes after them.", "values": {"host_band_gap_eV": 8.17, "stable_charges": [1, 0, -1], "transition_levels": [{"charges": "+1/0", "above_valence_band_eV": 2.64, "below_conduction_band_eV": 5.52}, {"charges": "0/-1", "above_valence_band_eV": 4.01, "below_conduction_band_eV": 4.16}]}, "structure": {"cell": {"a": 5.182, "c": 16.957}, "sites": [["Ba", "3a", 0, 0, 0], ["Zr", "3b", 0, 0, 0.5], ["B", "6c", 0, 0, 0.2384], ["O", "18f", 0.0345, 0.4619, 0.9066]], "relaxed_in": "r²SCAN", "starting_structure": "a calculated one from the Alexandria database"}, "ground_state": {"method": "r²SCAN", "program": "our DFT code", "energy_above_hull_meV_per_atom": 0, "magnetic_order": "none"}, "notes_on_the_results": {"notes": ["As the Fermi level rises through the gap, the defect's charge goes from +1 to 0, then −1. (+1/0) lies 2.64 eV above the valence-band top and 5.52 eV below the conduction-band bottom. (0/−1) lies 4.01 eV above the valence-band top and 4.16 eV below the conduction-band bottom.", "Counting from the valence-band top, the study from r²SCAN's energies, in HSE06's gap of 6.1 eV, has (+1/0) at 1.16 eV; (0/−1) at 2.45 eV. That puts (+1/0) 4.89 eV and (0/−1) 3.60 eV below HSE06's conduction-band bottom.", "At a charge of −1, it has 1 B at 1.40 Å and 1 Zr at 1.99 Å, where O had 1 B at 1.37 Å and 1 Zr at 2.09 Å. At a charge of 0, with one unpaired electron and 80% of the atoms' spin on one N, it has 1 B at 1.42 Å and 1 Zr at 2.18 Å, where O had 1 B at 1.37 Å and 1 Zr at 2.09 Å. At a charge of +1, with two unpaired electrons and 79% of the atoms' spin on one N, it has 1 B at 1.49 Å and 1 Zr at 2.30 Å, where O had 1 B at 1.37 Å and 1 Zr at 2.09 Å.", "At a charge of +1, DD-RSH-CAM leaves a force of 1.3 eV/Å, net of any in the perfect cell, on an atom, so that state might gain up to some tenths of an eV by relaxing.", "Another form of this crystal is 1 meV per atom lower, so this one may be unstable to a distortion that this supercell can't hold."]}, "run_times": {"this_property": ["Our DFT code, r²SCAN DFPT permittivity and Born charges with their ground state (10 atoms, 81 k-points, further k-points of its own for the field's response): 8 s on 16 vCPUs (Intel Xeon).", "Our DFT code, RPA@r²SCAN dielectric matrix at one q-point with its ground state (10 atoms, 4 k-points, 1,180 empty bands, 150 eV screening cutoff): 10 s on 16 vCPUs (Intel Xeon).", "Our DFT code, DD-RSH-CAM single point (10 atoms, 50 k-points): 31 s on 16 vCPUs (Intel Xeon).", "Our DFT code, DD-RSH-CAM's screened stand-in single point with band energies (10 atoms, 50 k-points, bands at 1 k-point): 13 s on 16 vCPUs (AMD EPYC).", "Our DFT code, r²SCAN single point (10 atoms, 81 k-points): 5 s on 4 vCPUs (Intel Xeon).", "Our DFT code, HSE06 single point with band energies (10 atoms, 50 k-points, bands at 1 k-point): 13 s on 16 vCPUs (Intel Xeon).", "Our DFT code, r²SCAN single point with band energies (10 atoms, 196 k-points, bands at 4 k-points): 8 s on 4 vCPUs (Intel Xeon).", "Our DFT code, r²SCAN DFPT Γ-point phonons, permittivity and Born charges with their ground state (10 atoms, 81 k-points, further k-points of its own for the field's response): 11 s on 16 vCPUs (AMD EPYC).", "pydefect, finite-size charge corrections, 12 runs: 1 to 3 s each on 4 vCPUs, summing to 29 s.", "Its runs, timed or not, include those on the perfect crystal, and the semilocal search for the defect's structures."]}}